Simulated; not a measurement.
{"formula": "Ba2MnTeO6", "space_group": "Fm-3m", "property": "altermagnetism and spin splitting", "method": {"name": "r²SCAN+U (U = 1.7 eV on Mn)", "program": "dft", "known_error": "Its classing of a given order agreed with a second analysis for all 137 antiferromagnets in our tests, so it is as sure as the calculated order and structure."}, "notes": ["The values leave out spin–orbit coupling.", "The remaining notes are on the crystal's structure and ground state.", "In our tests on oxides of divalent Mn or Ni, the gap in r²SCAN with a U was mostly too narrow, by up to 1.8 eV.", "r²SCAN+U can choose the wrong magnetic order, or give one to a crystal that really has none."], "values": {"is_altermagnet": false, "largest_spin_moment_within_a_sphere_μB": 4.22}, "measured": ["Measured: ordered moment 4.34 μB (for Mn, 2.1 K, neutron powder diffraction)."], "structure": {"cell": {"a": 8.233}, "sites": [["Ba", "8c", 0.25, 0.25, 0.25], ["Mn", "4a", 0, 0, 0], ["Te", "4b", 0.5, 0.5, 0.5], ["O", "24e", 0.264, 0, 0]], "relaxed_in": "r²SCAN+U (U = 1.7 eV on Mn)", "starting_structure": "a measured one from the Crystallography Open Database"}, "ground_state": {"method": "r²SCAN+U", "program": "dft", "energy_above_hull_meV_per_atom": 0, "magnetic_order": "antiferromagnetic"}, "notes_on_the_results": {"notes": ["In the calculated order, spins are opposed in 2/3 of the Mn–Mn pairs at 5.82 Å and in none at 8.23 Å. The real crystal's pattern can be another.", "It isn't an altermagnet, since a translation takes one spin's atoms to the other's, which makes the two spins' bands the same at every k-point. None of the orders that were searched is one."]}}